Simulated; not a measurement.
{"formula": "NiAuS2", "space_group": "P6_3/mmc", "property": "band gap", "method": {"name": "HSE06, without phonons or spin–orbit coupling", "program": "dft", "known_error": "In our tests HSE06 left no gap in two magnets that are measured to have one of about 1 eV or more."}, "notes": ["The calculation keeps the crystal's symmetry, so it could miss a gap that needs orbitals or charges to order, or atoms to pair.", "The remaining notes are on the crystal's structure and ground state.", "Without a U, r²SCAN can turn an insulating sulfide or selenide with moments into a metal, as r²SCAN did GaV₄S₈ in our tests, though most such metals had no gap in HSE06 either.", "r²SCAN can give a metal moments that are too large, or that the real one lacks, and can choose the wrong order."], "caution": "The crystal's structure or ground state is in some doubt; see the notes after the results.", "structure": {"cell": {"a": 3.407, "c": 13.977}, "sites": [["Ni", "2a", 0, 0, 0], ["Au", "2c", "1/3", "2/3", 0.25], ["S", "4f", "1/3", "2/3", 0.0856]], "relaxed_in": "r²SCAN", "starting_structure": "a calculated one from the Alexandria database"}, "values": {"band_gap_eV": 0.0, "sizes_of_the_largest_moments_within_atomic_spheres_μB": {"Ni": 1.13}}, "ground_state": {"method": "r²SCAN", "program": "dft", "energy_above_hull_meV_per_atom": 0, "band_gap_eV": 0.0, "band_gap_with_spin_orbit_eV": 0.0, "magnetic_order": "antiferromagnetic"}, "notes_on_the_results": {"notes": ["The remaining notes are on the crystal's structure and ground state.", "The Ni ions lie on a symmetry axis and, by a rough count from the net moment, may have their d level partly filled, and no run started from a Jahn–Teller distortion that alternates from ion to ion. So r²SCAN could have missed a gap that needs such a distortion, or an order of the orbitals or charges."]}, "run_times": {"this_property": ["HSE06 single point with band energies, 2 runs (8 atoms, 128 k-points, bands at 6 k-points, spin-polarised): 43 to 45 s each on 16 vCPUs (AMD EPYC).", "PBEsol+U single point, 6 runs (8 atoms, 50 k-points, spin-polarised): 6 to 10 s each on 4 vCPUs (Intel Xeon), summing to 52 s.", "PBEsol+U search for the lowest filling of the orbitals (8 atoms, 50 k-points, spin-polarised, light settings): 34 s on 4 vCPUs (Intel Xeon).", "Together these used 29 vCPU-minutes."]}}